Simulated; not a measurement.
{"formula": "InTi4Te8", "space_group": "R3m", "property": "relaxed structure and formation energy", "method": {"name": "r²SCAN+rVV10", "program": "dft", "known_error": "On compounds with a large volume per atom in our tests, it missed measured formation enthalpies by 0.06 eV per atom and volumes by 1.7% on average. Its competing phases and elements may have used any of our builds. Put on one zero, their energies agreed within 0.13 meV per atom in nine of ten, but about one magnetic run in fifty ended in another state."}, "notes": ["A learned potential took the relaxation's first steps, and DFT finished it. No distortion of lower symmetry was looked for, except any that an order of spins or orbitals brings, so the crystal may be unstable against one.", "The values with spin–orbit coupling rest on a further run, with no atom moved and the spins started along c. All the others leave it out.", "The hull is built from a list of measured and predicted phases of these elements, in the same method. Most of those were relaxed by a learned potential and then loosely by DFT, which in a few left the potential's cell as it was.", "In our tests the cohesive energies of 22 transition metals missed by 0.4 eV per atom on average, and a compound carries its elements' errors in proportion.", "A label such as Ti1 counts that element's sites, in the structure's order.", "The formation energy is relative to fcc In, ω-Ti (lower in r²SCAN+rVV10 than its usual form) and trigonal Te.", "Its gap is called direct or indirect in the zone of the magnetic cell, which is twice as large as the crystal's primitive cell and folds its bands.", "r²SCAN+rVV10 can choose the wrong magnetic order, or give one to a crystal that really has none."], "caution": "Some of these results are doubtful; see the notes after them.", "values": {"formation_energy_eV_per_atom": -0.769, "energy_above_hull_meV_per_atom": 19, "cohesive_energy_eV_per_atom": 4.03, "band_gap_eV": 0.14, "gap_is_direct": false, "least_direct_gap_eV": 0.22, "density_g_per_cm3": 5.94, "volume_Å3_per_atom": 28.55, "magnetic_order": "antiferromagnetic", "kind_of_order_is_decided_in_this_method": true, "net_moment_μB_per_formula_unit": 0.0, "formation_energy_with_spin_orbit_eV_per_atom": -0.762, "band_gap_with_spin_orbit_eV": 0.0, "dimensions_of_bonding": 3, "is_polar": true, "nearest_neighbours_Å": {"Ti–Te": 2.71, "In–Te": 2.74}, "neighbours": {"In": "4 Te (1 at 2.74 and 3 at 2.77 Å) [InTe₄ tetrahedron, angles 106 to 113°]", "Ti1": "6 Te (3 at 2.71 and 3 at 2.91 Å) [TiTe₆ octahedron, angles 77 to 98°]", "Ti2": "6 Te at 2.71 to 2.94 Å and 2 Ti at 3.40 Å [TiTe₆ octahedron, angles 73 to 102°]", "Te1 and Te4": "1 In at 2.74 to 2.77 Å and 3 Ti at 2.91 to 2.94 Å", "Te2 and Te3": "3 Ti at 2.71 to 2.74 Å"}, "lowest_mixture_of_other_formulas": [{"formula": "Ti5Te8", "space_group": "C2/m", "share_of_atoms": 0.5, "formation_energy_eV_per_atom": -0.867, "structure_is_from": "the Materials Project"}, {"formula": "TiTe2", "space_group": "P-3m1", "share_of_atoms": 0.346, "formation_energy_eV_per_atom": -0.83, "structure_is_from": "the Materials Project"}, {"formula": "InTe", "space_group": "R3m", "share_of_atoms": 0.154, "formation_energy_eV_per_atom": -0.439, "structure_is_by_analogy": true}], "energy_above_that_mixture_meV_per_atom": 19}, "structure": {"cell": {"a": 8.047, "c": 19.854}, "sites": [["In", "3a", 0, 0, 0], ["Ti", "3a", 0, 0, 0.3818], ["Ti", "9b", 0.1924, 0.8076, 0.1988], ["Te", "3a", 0, 0, 0.1379], ["Te", "3a", 0, 0, 0.6261], ["Te", "9b", 0.1695, 0.8305, 0.4489], ["Te", "9b", 0.1833, 0.8167, 0.9463]], "relaxed_in": "r²SCAN+rVV10", "before_relaxation": {"source": "a calculated one from the Alexandria database", "space_group": "F-43m", "cell": {"a": 11.476}, "sites": [["In", "4a", 0, 0, 0], ["Ti", "16e", 0.393, 0.393, 0.393], ["Te", "16e", 0.141, 0.141, 0.141], ["Te", "16e", 0.6293, 0.6293, 0.6293]]}}, "notes_on_the_results": {"notes": ["The crystal's relaxation began in space group F-43m with 13 atoms in the primitive cell, and didn't keep that symmetry.", "Through its 4 Te, In shares corners with 12 Ti. Through its 6 Te, each Ti shares edges with 6 Ti, and corners with 3 In.", "Another structure of this formula, one from Alexandria in space group R-3m, lies 25 meV per atom above the crystal.", "Against the structure on which the magnetic orders were first compared, the lowest one's relaxation shifts atoms by up to 0.11 Å.", "With spin–orbit coupling any gap is at most 0.04 eV.", "Calculated moments can open a gap as narrow as this crystal's in one that is really a metal, as r²SCAN's do in TaSe₂, though a real gap may also be wider."]}, "run_times": {"relaxation_and_ground_state": ["The learned potential PET-MAD, first guess at the structure, which DFT may not use (13 atoms): 22 s on 4 vCPUs (Intel Xeon).", "r²SCAN+rVV10 single point, 5 runs (13 atoms): from 19 s (3×3×3 k-mesh, spin-polarised) to 28 s (128 k-points, spin-polarised, light settings) on 4 vCPUs (Intel Xeon), summing to 2.0 min.", "r²SCAN+rVV10 single point, 6 runs (spin-polarised): from 12 s (13 atoms, 6×6×6 k-mesh) to 40 s (26 atoms, 108 k-points) on 16 vCPUs (Intel Xeon), summing to 2.4 min.", "r²SCAN+rVV10 relaxation, 2 runs (spin-polarised): 20 s (13 atoms, 5×5×5 k-mesh, 4 steps) and 92 s (26 atoms, 32 k-points, 9 steps) on 16 vCPUs (Intel Xeon).", "r²SCAN+rVV10 single point, 3 runs (26 atoms, spin-polarised, light settings): from 34 s (54 k-points) to 65 s (64 k-points) on 16 vCPUs, summing to 2.5 min.", "r²SCAN+rVV10 single point with band energies, 3 runs (26 atoms, spin-polarised): from 23 s (25 k-points, bands at 8 k-points) to 87 s (108 k-points, bands at 41 k-points) on 16 vCPUs (Intel Xeon), summing to 2.8 min.", "r²SCAN+rVV10+SOC single point with band energies (26 atoms, 25 k-points, bands at 8 k-points): 68 s on 16 vCPUs (Intel Xeon).", "Together these used 3.0 vCPU-hours."]}}